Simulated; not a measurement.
{"step": "Co(acac)3* → Co(CH3C(O)CHC(CH2)O)(acac)2* + H*", "abbreviations": {"acac": "acetylacetonate, C5H7O2"}, "face": "CoSi₂(111)", "about": "Part of a network of reactions for the thermal atomic layer deposition of CoSi2 on itself. The slab was cut from the crystal at rev-vdW-DF2's lattice (a = 5.349 Å), and is 10.7 Å thick, with its lowest 50% of atoms held and Si outermost. In rev-vdW-DF2 it had the lowest surface energy of 18 endings of 9 low-index faces that aren't polar, each in its smallest cell, at chemical potentials midway between those of the film's equilibria with its two neighbouring solids. In rev-vdW-DF2's tests of this slab with Cl, CO and an adatom, a finer k-mesh than the energies' moved an energy of adsorption by up to 0.02 eV (1.6%), a wider cell (where the site was the same) by 0.01 eV (1.2%), and more held layers by 0.09 eV (7.5%), where the percentages are of those energies' mean size.", "method": "Plane-wave PAW DFT in our DFT code. rev-vdW-DF2 made the structures and vibrations, from starts that learned potentials proposed, and r²SCAN+rVV10, optB88-vdW and RPBE are single points on those structures. optB88-vdW is close kin to rev-vdW-DF2, so their agreement shows little, and RPBE has no dispersion, so it binds large fragments too weakly. A star marks what is adsorbed. Each fragment is alone in its cell on a clean face, where a film that grows is crowded and rough. Energies are electronic, with no zero-point energy unless they say so. The slab is Co48Si96, with its lowest 72 atoms held, in a cell of 1.49 nm² by 32.5 Å, with a dipole correction. Its k-mesh is 2×2 shifted for structures and 3×3 shifted for energies, which are extrapolated from a Gaussian smearing of 0.2 eV. Each energy had a search for lower electronic states. rev-vdW-DF2's also tested for a magnet, and the other methods have spin only where it found one. Wavenumbers are with the slab held still, so by the reduced mass the stretch of a bond to one of its atoms is too low, by up to about half where that atom is much the lighter. Reactants and products are each at their lowest found, and apart, from runs that aren't among those timed here. For a metal complex that any cycle doses, a whole silane, H2, O2, O3 and N2O, that is only among the forms in which it lands from the gas. Free molecules and solids were relaxed in rev-vdW-DF2 too, in cells and meshes of their own, and each method has one cutoff for them and the slab. Atoms count as bonded within 1.22 times the sum of their covalent radii plus 0.1 Å, and hollows of different stacking aren't told apart.", "search": "The learned potential PET-MAD began 18 scans and 40 guesses with the bonds half made, and refined the lowest, which it also tried at 24 other places. Another learned potential climbed from 32 copies of the lowest tops. DFT tried 2 of the lowest paths, and a lower one may exist. Moves between sites and conformers are taken to be faster than the step. One calculator jumped between all these structures, which is the likely cause of any warning on its trajectory's energy.", "known_errors": ["Against 15 barriers of small molecules on Ru, Rh, Ir and NiAl, derived from measurements (three are those of functionals that match molecular beams, one of them RPBE), the mean absolute error was 0.41 eV (46% of the mean size) in rev-vdW-DF2, 0.50 (55%) in r²SCAN+rVV10, 0.35 (39%) in optB88-vdW and 0.16 (18%) in RPBE. On average rev-vdW-DF2 put the 7 from the gas 0.56 eV (77%) too low, the 5 splittings on the surface 0.29 eV (31%) too low and the 3 recombinations 0.28 eV (22%) too high. In rev-vdW-DF2, 29 differences between them of over 0.2 eV (0.87 on average) were 58% off, and 86% had the right sign. So rev-vdW-DF2 missed our pass mark (0.2 eV and 25%, with differences under 50% off and 85% right in sign). RPBE met it. Trends between faces are barely tested. No measured case had a halogen, a precursor or a large ligand, or was on Mo or a silicide.", "In all 26 whole reactions that were checked against tabulated enthalpies (of metal halides, carbonyls and RuO₄), all four methods put the way from the gaseous precursor to the film too far uphill, by a mean 1.6 to 1.9 eV a molecule (47% to 57% of the mean size). Their spread doesn't show this error, and how it's shared among the steps is unknown.", "A random 162 steps were searched again on PET-MAD alone, about three times as hard and from another seed. In rev-vdW-DF2 its top was over 0.1 eV lower (about 14% of a typical barrier) in 24, and that much higher in 11. Only 10 of the lower ones were converged saddles that lead to the products, and those were at most 0.5 eV lower.", "As a test of the program alone, VASP made r²SCAN+rVV10 single points on the same structures for 1099 steps of smaller fragments without spin. Its barriers differed from our DFT code's by a mean 0.004 eV (0.6% of their mean size), and by at most 0.03."], "outcome": "The top is a saddle that was converged on DFT's forces, with a negative curvature along its mode. DFT relaxations from its two sides gave the structures before and after it. Those could stop at 0.05 eV/Å, so either may be a shelf and no true minimum.", "top_above_the_reactants_eV": {"rev-vdW-DF2": 0.94, "r²SCAN+rVV10": 0.87, "optB88-vdW": 1.05, "RPBE": 0.96, "range": "0.18 eV, 19% of their mean size (0.18 eV without RPBE)"}, "top_above_the_free_molecule_eV": {"rev-vdW-DF2": 0.01, "r²SCAN+rVV10": -0.4, "optB88-vdW": -0.03, "RPBE": 2.49, "range": "2.89 eV, 395% of their mean size (0.41 eV without RPBE)", "signs": "differ, but only by RPBE's"}, "reaction_energy_eV": {"rev-vdW-DF2": -0.97, "r²SCAN+rVV10": -1.04, "optB88-vdW": -0.91, "RPBE": -0.08, "range": "0.96 eV, 128% of their mean size (0.13 eV without RPBE)", "signs": "agree"}, "rates": {"about": "By transition-state theory, at kT/h over the highest in free energy of the top and the two sides, with no tunnelling, diffusion or count of equivalent paths. Where two fragments meet, a constant is per site, and is to be multiplied by both coverages. The adsorbate's atoms vibrate harmonically on a rigid slab, with imaginary modes and those under 50 cm⁻¹ raised to that, which understates the entropy of what is loosely bound.", "°C": [200, 300, 400], "forward": {"rev-vdW-DF2_zero_point_change_to_the_top_eV": -0.15, "rev-vdW-DF2_prefactor_over_the_top_at_300_°C_per_s": "6.5e+12", "log10_rate_constant_per_s": {"rev-vdW-DF2": [4.4, 5.9, 7.0], "r²SCAN+rVV10": [5.1, 6.5, 7.5], "optB88-vdW": [3.3, 5.0, 6.2], "RPBE": [4.2, 5.8, 6.9], "range": [1.8, 1.5, 1.3], "range_without_RPBE": [1.8, 1.5, 1.3]}}, "backward": {"rev-vdW-DF2_zero_point_change_to_the_top_eV": 0.03, "rev-vdW-DF2_prefactor_over_the_top_at_300_°C_per_s": "2.9e+13", "log10_rate_constant_per_s": {"rev-vdW-DF2": [-7.1, -3.5, -1.0], "r²SCAN+rVV10": [-7.2, -3.6, -1.0], "optB88-vdW": [-7.7, -4.0, -1.4], "RPBE": [2.1, 4.1, 5.5], "range": [9.8, 8.1, 6.9], "range_without_RPBE": [0.6, 0.5, 0.4]}}, "from_the_gas": {"about": "Of an ideal gas that is trapped at every collision, and then either leaves or takes this step, on 15 sites a nm².", "collisions_per_site_and_s_at_10_Pa": [4300.0, 3900.0, 3600.0], "log10_chance_per_collision": {"rev-vdW-DF2": [-7.0, -7.1, -7.2], "r²SCAN+rVV10": [-2.6, -3.6, -4.2], "optB88-vdW": [-6.6, -6.8, -6.9], "RPBE": [-33.4, -29.0, -25.8], "range": [30.8, 25.4, 21.6], "range_without_RPBE": [4.4, 3.5, 3.0]}}}, "in_rev-vdW-DF2": {"apart": {"Co(acac)3*": "C to 1 Si; C to 1 Co; O to 1 Si", "Co(CH3C(O)CHC(CH2)O)(acac)2*": "Co to 1 Co and 1 Si; C to 1 Si (×2); O to 1 Si (×3)", "H*": "H to 1 Co and 1 Si"}, "along_the_path": {"before": {"eV_against_the_top_on_the_structures_mesh": -0.95, "parting_C25–H27_Å": 1.11, "bonded": "C to 1 Si; C to 1 Co; O to 1 Si"}, "top": {"eV_against_the_top_on_the_structures_mesh": 0.0, "parting_C25–H27_Å": 1.49, "bonded": "C to 1 Si (×2); C to 1 Co; H to 1 Si; O to 1 Si"}, "after": {"eV_against_the_top_on_the_structures_mesh": -1.35, "parting_C25–H27_Å": 3.14, "bonded": "C to 1 Si (×2); C to 1 Co; H to 1 Co and 1 Si; O to 1 Si"}}, "at_the_top": {"bonds_to_the_slab_Å": {"C22–Si(s)": [2.06], "C24–Co(s)": [2.07], "C25–Si(s)": [2.21], "H27–Si(s)": [1.66], "O29–Si(s)": [1.78]}, "own_bonds_Å": {"C2–C6": 1.51, "Co1–O7": 1.88, "C6–O7": 1.28, "C6–C8": 1.4, "C8–C10": 1.4, "C10–C11": 1.51, "Co1–O15": 1.89, "C10–O15": 1.28, "C16–C20": 1.51, "Co1–O21": 1.92, "C20–O21": 1.26, "C20–C22": 1.46, "C22–C24": 1.51, "C24–C25": 1.51, "Co1–O29": 1.97, "C24–O29": 1.45, "C30–C34": 1.5, "Co1–O35": 1.88, "C34–O35": 1.28, "C34–C36": 1.4, "C36–C38": 1.4, "C38–C39": 1.5, "Co1–O43": 1.88, "C38–O43": 1.28}, "bader_charge_e": -1.35, "bader_charges_e": {"Co1": 1.42, "C2": 0.02, "C6": 0.75, "O7": -1.07, "C8": -0.05, "C10": 0.76, "C11": 0.02, "O15": -1.05, "C16": 0.0, "C20": 0.82, "O21": -1.07, "C22": -0.44, "C24": 0.28, "C25": -0.26, "O29": -1.22, "C30": 0.01, "C34": 0.73, "O35": -1.06, "C36": -0.06, "C38": 0.75, "C39": 0.01, "O43": -1.06}, "work_function_eV": {"clean": 5.15, "with_it": 3.6}, "d_band_centre_of_the_bonded_atoms_when_clean_eV": -1.25, "largest_move_of_a_slab_atom_Å": 0.14, "wavenumbers_cm-1": "1218i 35 39 47 56 65 71 76 78 84 89 99 101 104 113 137 141 166 176 179 197 209 219 231 240 251 256 267 271 289 304 351 360 373 378 389 426 434 443 455 461 486 532 538 542 589 617 629 640 642 653 661 677 691 721 758 761 771 828 875 914 932 937 937 940 967 994 995 1002 1006 1007 1009 1011 1016 1017 1019 1024 1048 1143 1165 1173 1180 1266 1270 1334 1336 1338 1340 1345 1346 1358 1387 1401 1404 1408 1414 1421 1422 1423 1423 1427 1440 1455 1500 1512 1514 1529 1553 1615 2928 2931 2939 2952 2957 2961 2968 2983 3002 3006 3007 3013 3042 3044 3044 3045 3051 3051 3107 3122", "structure_Å": "Co1 0.00 0.00 3.52; C2 1.72 -3.15 5.64; H3 1.11 -3.97 5.24; H4 2.67 -3.17 5.08; H5 1.92 -3.32 6.70; C6 1.03 -1.83 5.40; O7 0.71 -1.62 4.18; C8 0.79 -0.96 6.46; H9 1.11 -1.26 7.46; C10 0.13 0.27 6.32; C11 -0.14 1.13 7.53; H12 0.25 0.69 8.45; H13 -1.22 1.29 7.63; H14 0.32 2.12 7.38; O15 -0.29 0.77 5.22; C16 -3.62 -2.15 3.22; H17 -3.76 -2.20 4.30; H18 -3.86 -3.11 2.75; H19 -4.31 -1.39 2.81; C20 -2.21 -1.72 2.91; O21 -1.77 -0.74 3.57; C22 -1.54 -2.38 1.80; H23 -1.73 -3.46 1.81; C24 -0.11 -2.08 1.40; C25 0.91 -3.08 1.88; H26 1.79 -2.58 2.32; H27 1.95 -3.61 0.96; H28 0.55 -3.87 2.55; O29 0.25 -0.71 1.70; C30 3.47 2.28 3.58; H31 3.71 3.23 3.08; H32 3.72 2.38 4.65; H33 4.09 1.48 3.16; C34 2.01 1.93 3.44; O35 1.75 0.68 3.51; C36 1.06 2.95 3.29; H37 1.40 3.98 3.32; C38 -0.31 2.72 3.06; C39 -1.27 3.86 3.03; H40 -1.82 3.88 3.98; H41 -2.02 3.71 2.23; H42 -0.77 4.83 2.88; O43 -0.84 1.56 2.90; Si(s) -2.54 -2.04 0.03; Co(s) -0.29 -2.06 -0.66; Si(s) 0.76 -3.98 -0.13; Si(s) 0.73 -0.09 0.10"}}, "notes": ["Co(acac)3* is taken as it lands from the gas, with no full bond from its Co to the slab. A form with one may be much lower, and may be the one in which it lands on another face.", "Whatever has over nine atoms other than H is in a wider cell than the rest. Each energy is taken against its own cell's clean slab.", "In RPBE the reactant lies above the free molecule at this structure, so that method's rates here mean little."], "run_times": ["a search for a fragment's poses with the learned potential PET-MAD (187 atoms): 3,023 s on 16 vCPUs (AMD EPYC).", "a search for a step's saddles with the learned potential PET-MAD (187 atoms): 4,091 s on 16 vCPUs (AMD EPYC).", "rev-vdW-DF2 search for a saddle and its ends in our DFT code, with the learned potential PET-MAD choosing the steps, 2 runs (187 atoms): 3,367 to 7,975 s each on 16 vCPUs (AMD EPYC).", "rev-vdW-DF2 relaxation of a slab in our DFT code (144 atoms): 66 s on 16 vCPUs (AMD EPYC).", "rev-vdW-DF2 single point on a slab in our DFT code, with a search for lower electronic states, 2 runs (144 atoms): 60 to 1,270 s each on 16 vCPUs (AMD EPYC).", "r²SCAN+rVV10 single point on a slab in our DFT code, with a search for lower electronic states, 2 runs (144 to 187 atoms): 336 to 393 s each on 16 vCPUs (AMD EPYC).", "optB88-vdW single point on a slab in our DFT code, with a search for lower electronic states, 2 runs (144 to 187 atoms): 122 to 184 s each on 16 vCPUs (AMD EPYC).", "RPBE single point on a slab in our DFT code, with a search for lower electronic states, 2 runs (144 to 187 atoms): 95 to 98 s each on 16 vCPUs (AMD EPYC).", "searches for saddles and their ends with a learned potential, and not DFT (187 atoms): 52 s on one shared H100.", "rev-vdW-DF2 single point on a slab in our DFT code, with a search for lower electronic states (187 atoms): 316 s on 32 vCPUs (AMD EPYC).", "a run of our DFT code that needed more memory, 8 runs (187 atoms): 174 to 2,052 s each on 16 vCPUs (AMD EPYC).", "rev-vdW-DF2 force constants of an adsorbate by finite differences in our DFT code, 8 runs (187 atoms): 901 to 3,009 s each on 32 vCPUs (AMD EPYC, Intel Xeon)."]}